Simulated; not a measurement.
{"formula": "K2Mn3(SO4)3(OH)2·2H2O", "space_group": "Cmc2_1", "property": "band gap", "method": {"name": "HSE06, without phonons or spin–orbit coupling", "program": "dft"}, "notes": ["Excitations within a partly filled d shell can absorb light far below this gap.", "Coordinates of k are in the reciprocal axes of the conventional cell.", "The remaining notes are on the crystal's structure and ground state.", "r²SCAN+U can choose the wrong magnetic order, or give one to a crystal that really has none."], "caution": "The crystal's structure or ground state is in some doubt; see the notes after the results.", "values": {"band_gap_eV": 5.09, "gap_type": "direct", "valence_top_at": "Γ", "conduction_bottom_at": "Γ", "least_direct_gap_eV": 5.09, "sizes_of_the_largest_moments_within_atomic_spheres_μB": {"Mn": 4.27}}, "structure": {"cell": {"a": 18.069, "b": 7.731, "c": 9.936}, "sites": [["K", "8b", 0.1924, 0.0452, 0], ["Mn", "4a", 0, 0.1949, 0.2662], ["Mn", "8b", 0.0888, 0.4643, 0.5504], ["H", "4a", 0, 0.1956, 0.5185], ["H", "4a", 0, 0.4748, 0.7653], ["H", "8b", 0.091, 0.1708, 0.7104], ["H", "8b", 0.17, 0.2538, 0.7166], ["S", "4a", 0, 0.1839, 0.9391], ["S", "8b", 0.1786, 0.3002, 0.276], ["O", "4a", 0, 0.0651, 0.056], ["O", "4a", 0, 0.0835, 0.8109], ["O", "4a", 0, 0.3023, 0.4672], ["O", "4a", 0, 0.4528, 0.1861], ["O", "8b", 0.0672, 0.2928, 0.9404], ["O", "8b", 0.1217, 0.1609, 0.2683], ["O", "8b", 0.1281, 0.2289, 0.6558], ["O", "8b", 0.1605, 0.4224, 0.385], ["O", "8b", 0.1818, 0.3922, 0.1446], ["O", "8b", 0.2508, 0.2199, 0.3051]], "relaxed_in": "r²SCAN+U (U = 1.7 eV on Mn)", "starting_structure": "a calculated one from the Materials Project"}, "ground_state": {"method": "r²SCAN+U", "program": "dft", "energy_above_hull_meV_per_atom": 0, "band_gap_eV": 4.0, "magnetic_order": "ferrimagnetic", "kind_of_order_is_decided_in_this_method": false}, "notes_on_the_results": {"notes": ["Both edges belong to the majority spin.", "The valence bands are as high at the zone-boundary point k = (0.5, 0.5, 0), to within 0.01 eV.", "The remaining notes are on the crystal's structure and ground state.", "The magnetic order is undecided, since the lowest states are too close to rank with confidence.", "The gap depends on the order: in r²SCAN+U and on the same k-points, another state, with opposed spins and no net moment, has a gap that is 0.05 eV wider."], "on_the_method": {"known_error": "We have no test on such salts of divalent manganese, and in our tests on ten ionic halides without moments, to which it gave 4 to 6 eV, HSE06 was 1.1 to 2.6 eV narrower than the measured band gap."}}, "run_times": {"this_property": ["HSE06 single point with band energies (60 atoms, 10 k-points, bands at 4 k-points, spin-polarised): 86 s on 32 vCPUs (AMD EPYC)."]}}